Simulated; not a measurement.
{"series": "Ions by the loss of Br from TiClₙBr2, in the gas", "what_changes": "the number of Cl ligands, n", "about": "These values are gathered from the members' own records, and the series may have further members that aren't given here. A pair of members is compared in the methods that have both. The methods disagree on it if two put it in opposite orders, each by more than any stated margin, and it's otherwise too close to tell if one is within that margin. Signs are counted likewise. A percentage is null where the mean size is within the margin. Agreement between methods doesn't show that they're right.", "quantities": [{"quantity": "the threshold at 0 K of dissociative attachment, with the electron on what is lost, in eV", "methods_and_checks": ["A threshold is the least energy that an electron has to bring for the parts at rest, with no barrier or resonance calculated, and a negative one means that the step gives out energy. Single points in PySCF, in a triple-zeta basis with diffuse functions (quadruple zeta for CCSD(T)), on ωB97X-D3(BJ) structures, with a shared spin–orbit shift and, unless the value is vertical, zero-point energy. A member may never have been made. Each ion has the lowest form that any start reached. Other isomers weren't searched for, and may lie lower. Thresholds of attachment aren't checked against measurements."], "members": [{"member": "e⁻ + TiBr2 → TiBr + Br⁻", "ωB97M-V": 1.06, "PBE0-D3(BJ)": 1.05, "r²SCAN-D4": 1.04, "B2GP-PLYP-D3(BJ)": 1.2, "CCSD(T)": 1.24}, {"member": "e⁻ + TiClBr2 → TiClBr + Br⁻", "ωB97M-V": 0.36, "PBE0-D3(BJ)": 0.52, "r²SCAN-D4": 0.71, "B2GP-PLYP-D3(BJ)": 0.59, "CCSD(T)": 0.59}, {"member": "e⁻ + TiCl2Br2 → TiCl2Br + Br⁻", "note": "ωB97M-V is 0.44 eV from CCSD(T) for this value, so the main value is unsure. CCSD(T) is unsure, since its triples move it by 0.71 eV for this value.", "ωB97M-V": -0.39, "PBE0-D3(BJ)": -0.12, "r²SCAN-D4": 0.19, "B2GP-PLYP-D3(BJ)": 0.22, "CCSD(T)": 0.05}], "agreement": {"margin": 0.05, "all methods": {"on_each_member's_sign": {"agree": 2, "disagree": 1}, "on_each_pair's_order": {"agree": 3, "disagree": 0}}, "PBE0-D3(BJ) against ωB97M-V": {"on_each_member's_sign": {"agree": 3, "disagree": 0}, "on_each_pair's_order": {"agree": 3, "disagree": 0}, "mean_difference": 0.14, "mean_absolute_difference_as_percent_of_the_mean_size": 24.3, "mean_absolute_difference_in_changes_between_members_as_percent_of_their_mean_size": 19.3}, "r²SCAN-D4 against ωB97M-V": {"on_each_member's_sign": {"agree": 2, "disagree": 1}, "on_each_pair's_order": {"agree": 3, "disagree": 0}, "mean_difference": 0.303, "mean_absolute_difference_as_percent_of_the_mean_size": 52.5, "mean_absolute_difference_in_changes_between_members_as_percent_of_their_mean_size": 41.4}, "B2GP-PLYP-D3(BJ) against ωB97M-V": {"on_each_member's_sign": {"agree": 2, "disagree": 1}, "on_each_pair's_order": {"agree": 3, "disagree": 0}, "mean_difference": 0.327, "mean_absolute_difference_as_percent_of_the_mean_size": 54.1, "mean_absolute_difference_in_changes_between_members_as_percent_of_their_mean_size": 32.4}, "CCSD(T) against ωB97M-V": {"on_each_member's_sign": {"agree": 2, "disagree": 0, "too_close_to_tell": 1}, "on_each_pair's_order": {"agree": 3, "disagree": 0}, "mean_difference": 0.283, "mean_absolute_difference_as_percent_of_the_mean_size": 47.0, "mean_absolute_difference_in_changes_between_members_as_percent_of_their_mean_size": 17.9}}}, {"quantity": "the threshold at 0 K of dissociative ionisation, in eV", "methods_and_checks": ["A threshold is the least energy that an electron has to bring for the parts at rest, with no barrier or resonance calculated, and a negative one means that the step gives out energy. Single points in PySCF, in a triple-zeta basis with diffuse functions (quadruple zeta for CCSD(T)), on ωB97X-D3(BJ) structures, with a shared spin–orbit shift and, unless the value is vertical, zero-point energy. A member may never have been made. Each ion has the lowest form that any start reached. Other isomers weren't searched for, and may lie lower. The check that follows covers only the members that are marked as within it. On 16 measured thresholds of dissociative ionisation (of halomethanes, three hydrides and three carbonyls), ωB97M-V is off by a mean of 0.25 eV (2.1%), which passes the limit of 3% that was set beforehand, as do its trends."], "members": [{"member": "e⁻ + TiBr2 → TiBr⁺ + Br + 2 e⁻", "note": "In r²SCAN-D4, TiBr⁺ slid away from the electronic state that it started in.", "ωB97M-V": 11.19, "PBE0-D3(BJ)": 11.34, "r²SCAN-D4": 11.4, "B2GP-PLYP-D3(BJ)": 11.37, "CCSD(T)": 11.48}, {"member": "e⁻ + TiClBr2 → TiClBr⁺ + Br + 2 e⁻", "ωB97M-V": 11.71, "PBE0-D3(BJ)": 11.8, "r²SCAN-D4": 11.9, "B2GP-PLYP-D3(BJ)": 11.85, "CCSD(T)": 11.89}, {"member": "e⁻ + TiCl2Br2 → TiCl2Br⁺ + Br + 2 e⁻", "ωB97M-V": 11.94, "PBE0-D3(BJ)": 12.02, "r²SCAN-D4": 12.08, "B2GP-PLYP-D3(BJ)": 12.06, "CCSD(T)": 12.04}], "agreement": {"margin": 0.05, "all methods": {"on_each_member's_sign": {"agree": 3, "disagree": 0}, "on_each_pair's_order": {"agree": 3, "disagree": 0}}, "PBE0-D3(BJ) against ωB97M-V": {"on_each_member's_sign": {"agree": 3, "disagree": 0}, "on_each_pair's_order": {"agree": 3, "disagree": 0}, "mean_difference": 0.107, "mean_absolute_difference_as_percent_of_the_mean_size": 0.9, "mean_absolute_difference_in_changes_between_members_as_percent_of_their_mean_size": 9.3}, "r²SCAN-D4 against ωB97M-V": {"on_each_member's_sign": {"agree": 3, "disagree": 0}, "on_each_pair's_order": {"agree": 3, "disagree": 0}, "mean_difference": 0.18, "mean_absolute_difference_as_percent_of_the_mean_size": 1.5, "mean_absolute_difference_in_changes_between_members_as_percent_of_their_mean_size": 9.3}, "B2GP-PLYP-D3(BJ) against ωB97M-V": {"on_each_member's_sign": {"agree": 3, "disagree": 0}, "on_each_pair's_order": {"agree": 3, "disagree": 0}, "mean_difference": 0.147, "mean_absolute_difference_as_percent_of_the_mean_size": 1.3, "mean_absolute_difference_in_changes_between_members_as_percent_of_their_mean_size": 8.0}, "CCSD(T) against ωB97M-V": {"on_each_member's_sign": {"agree": 3, "disagree": 0}, "on_each_pair's_order": {"agree": 3, "disagree": 0}, "mean_difference": 0.19, "mean_absolute_difference_as_percent_of_the_mean_size": 1.6, "mean_absolute_difference_in_changes_between_members_as_percent_of_their_mean_size": 25.3}}}, {"quantity": "the threshold at 0 K of dissociative attachment, with the electron on what remains, in eV", "methods_and_checks": ["A threshold is the least energy that an electron has to bring for the parts at rest, with no barrier or resonance calculated, and a negative one means that the step gives out energy. Single points in PySCF, in a triple-zeta basis with diffuse functions (quadruple zeta for CCSD(T)), on ωB97X-D3(BJ) structures, with a shared spin–orbit shift and, unless the value is vertical, zero-point energy. A member may never have been made. Each ion has the lowest form that any start reached. Other isomers weren't searched for, and may lie lower. Thresholds of attachment aren't checked against measurements."], "members": [{"member": "e⁻ + TiBr2 → TiBr⁻ + Br", "ωB97M-V": 3.07, "PBE0-D3(BJ)": 3.28, "r²SCAN-D4": 3.43, "B2GP-PLYP-D3(BJ)": 3.24, "CCSD(T)": 3.14}, {"member": "e⁻ + TiClBr2 → TiClBr⁻ + Br", "note": "The methods disagree on the spin of TiClBr⁻: in CCSD(T) the doublet, at the neutral's structure, is 0.15 eV below the relaxed quartet that is given, in electronic energy. The methods disagree on the spin of TiClBr⁻: the doublet is lower in ωB97M-V, by up to 0.13 eV. The relaxed TiClBr⁻ is taken as the quartet in every method. ωB97M-V is 0.35 eV from CCSD(T) for this value, so the main value is unsure.", "ωB97M-V": 2.27, "PBE0-D3(BJ)": 2.37, "r²SCAN-D4": 2.58, "B2GP-PLYP-D3(BJ)": 2.55, "CCSD(T)": 2.62}, {"member": "e⁻ + TiCl2Br2 → TiCl2Br⁻ + Br", "note": "ωB97M-V is 0.70 eV from CCSD(T) for this value, so the main value is unsure. CCSD(T) is unsure, since its triples move it by 1.09 eV for this value.", "ωB97M-V": 0.56, "PBE0-D3(BJ)": 1.03, "r²SCAN-D4": 1.6, "B2GP-PLYP-D3(BJ)": 1.38, "CCSD(T)": 1.26}], "agreement": {"margin": 0.05, "all methods": {"on_each_member's_sign": {"agree": 3, "disagree": 0}, "on_each_pair's_order": {"agree": 3, "disagree": 0}}, "PBE0-D3(BJ) against ωB97M-V": {"on_each_member's_sign": {"agree": 3, "disagree": 0}, "on_each_pair's_order": {"agree": 3, "disagree": 0}, "mean_difference": 0.26, "mean_absolute_difference_as_percent_of_the_mean_size": 13.2, "mean_absolute_difference_in_changes_between_members_as_percent_of_their_mean_size": 14.7}, "r²SCAN-D4 against ωB97M-V": {"on_each_member's_sign": {"agree": 3, "disagree": 0}, "on_each_pair's_order": {"agree": 3, "disagree": 0}, "mean_difference": 0.57, "mean_absolute_difference_as_percent_of_the_mean_size": 29.0, "mean_absolute_difference_in_changes_between_members_as_percent_of_their_mean_size": 29.1}, "B2GP-PLYP-D3(BJ) against ωB97M-V": {"on_each_member's_sign": {"agree": 3, "disagree": 0}, "on_each_pair's_order": {"agree": 3, "disagree": 0}, "mean_difference": 0.423, "mean_absolute_difference_as_percent_of_the_mean_size": 21.5, "mean_absolute_difference_in_changes_between_members_as_percent_of_their_mean_size": 25.9}, "CCSD(T) against ωB97M-V": {"on_each_member's_sign": {"agree": 3, "disagree": 0}, "on_each_pair's_order": {"agree": 3, "disagree": 0}, "mean_difference": 0.373, "mean_absolute_difference_as_percent_of_the_mean_size": 19.0, "mean_absolute_difference_in_changes_between_members_as_percent_of_their_mean_size": 25.1}}}]}